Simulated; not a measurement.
{"formula": "Ca3NiSi3", "space_group": "C2/m", "property": "relaxed structure and formation energy", "method": {"name": "r²SCAN", "program": "dft", "known_error": "On alloys and other crystals with few anions or none in our tests, it missed measured formation enthalpies by 0.05 eV per atom and volumes by 1.5% on average. Its competing phases and elements may have used any of our builds. Put on one zero, their energies agreed within 0.13 meV per atom in nine of ten, but about one magnetic run in fifty ended in another state."}, "notes": ["The hull is built from a list of measured and predicted phases of these elements, in the same method. Most of those were relaxed by a learned potential and then loosely by DFT, which in a few left the potential's cell as it was.", "In our tests the cohesive energies of 22 transition metals missed by 0.4 eV per atom on average, and a compound carries its elements' errors in proportion.", "The states at the Fermi level are averaged over about 0.1 eV.", "A label such as Ca1 counts that element's sites, in the structure's order.", "The formation energy is relative to fcc Ca, ferromagnetic fcc Ni and diamond Si.", "Our list of phases has no other structure of this formula, so none was compared."], "structure": {"cell": {"a": 10.676, "b": 4.275, "c": 13.763, "beta": 110.9}, "sites": [["Ca", "4i", 0.0251, 0, 0.384], ["Ca", "4i", 0.1031, 0, 0.9204], ["Ca", "4i", 0.2466, 0, 0.2314], ["Ni", "4i", 0.258, 0, 0.5992], ["Si", "4i", 0.3389, 0, 0.4588], ["Si", "4i", 0.3991, 0, 0.9223], ["Si", "4i", 0.449, 0, 0.7618]], "relaxed_in": "r²SCAN", "before_relaxation": {"source": "a calculated one from the Alexandria database", "space_group": "C2/m", "cell": {"a": 10.584, "b": 4.321, "c": 13.8, "beta": 111.3}, "sites": [["Ca", "4i", 0.0273, 0, 0.3813], ["Ca", "4i", 0.1024, 0, 0.9204], ["Ca", "4i", 0.249, 0, 0.2326], ["Ni", "4i", 0.2536, 0, 0.593], ["Si", "4i", 0.3567, 0, 0.4621], ["Si", "4i", 0.3974, 0, 0.9221], ["Si", "4i", 0.447, 0, 0.7612]]}}, "values": {"formation_energy_eV_per_atom": -0.565, "energy_above_hull_meV_per_atom": 47, "cohesive_energy_eV_per_atom": 4.12, "band_gap_eV": 0.0, "states_at_fermi_level_per_eV_per_atom": 0.4, "unenhanced_sommerfeld_coefficient_mJ_per_K2_per_mol_of_atoms": 0.95, "density_g_per_cm3": 2.98, "volume_Å3_per_atom": 20.96, "magnetic_order": "none", "dimensions_of_bonding": 3, "is_polar": false, "nearest_neighbours_Å": {"Ni–Si": 2.38, "Si–Si": 2.43, "Ca–Si": 2.93}, "neighbours": {"Ca1": "7 Si at 3.01 to 3.32 Å, 4 Ni (2 at 3.10 and 2 at 3.11 Å) and 4 Ca (1 at 3.42, 2 at 3.66 and 1 at 3.68 Å)", "Ca2": "7 Si at 3.05 to 3.15 Å and 6 Ca at 3.57 to 3.78 Å", "Ca3": "6 Si at 2.93 to 3.22 Å, 2 Ni at 3.18 Å and 6 Ca at 3.57 to 3.73 Å", "Ni": "4 Si (3 at 2.38 and 1 at 2.43 Å) and 6 Ca (2 at 3.10, 2 at 3.11 and 2 at 3.18 Å)", "Si1": "3 Ni at 2.38 Å, 6 Ca at 2.93 to 3.32 Å and 3 Si (1 at 3.21 and 2 at 3.32 Å)", "Si2": "2 Si at 2.43 and 2.45 Å (113° apart) and 7 Ca at 3.02 to 3.15 Å", "Si3": "1 Ni at 2.43 Å, 1 Si at 2.45 Å (Ni–Si–Si 117°) and 7 Ca (4 at 3.01, 2 at 3.08 and 1 at 3.22 Å)"}, "shortest_distances_of_other_pairs_Å": {"Ni–Ni": 3.42}, "lowest_mixture_of_other_formulas": [{"formula": "CaSi", "space_group": "Cmcm", "share_of_atoms": 0.357, "formation_energy_eV_per_atom": -0.609, "structure_is_from": "the Materials Project"}, {"formula": "CaNi2Si2", "space_group": "I4/mmm", "share_of_atoms": 0.357, "formation_energy_eV_per_atom": -0.653, "structure_is_from": "the Materials Project"}, {"formula": "Ca5Si3", "space_group": "I4/mcm", "share_of_atoms": 0.286, "formation_energy_eV_per_atom": -0.564, "structure_is_from": "the Materials Project"}], "energy_above_that_mixture_meV_per_atom": 47}, "notes_on_the_results": {"notes": ["DFT reaches this structure both by itself and after a learned potential has taken the relaxation's first steps. No distortion of lower symmetry was looked for, except any that an order of spins or orbitals brings, so the crystal may be unstable against one.", "No lower state came from starting with parallel or opposed spins."]}, "run_times": {"relaxation_and_ground_state": ["The learned potential PET-OMat, first guess at the structure, which DFT may not use (14 atoms): 13 s on 4 vCPUs (AMD EPYC).", "r²SCAN single point, 3 runs (14 atoms): from 9 s to 19 s (both of those: 36 k-points, spin-polarised) on 4 vCPUs (AMD EPYC), summing to 41 s.", "r²SCAN single point, 9 runs: from 10 s (14 atoms, 128 k-points, spin-polarised, light settings) to 24 s (28 atoms, 80 k-points, spin-polarised, light settings) on 16 vCPUs (AMD EPYC), summing to 2.4 min.", "r²SCAN relaxation, 3 runs (14 atoms): from 10 s (64 k-points, 5 steps) to 20 s (144 k-points, 7 steps) on 16 vCPUs (AMD EPYC), summing to 47 s.", "r²SCAN single point with band energies (14 atoms, 144 k-points, bands at 236 k-points): 26 s on 16 vCPUs (AMD EPYC).", "Together these used 61 vCPU-minutes."]}}